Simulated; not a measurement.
{"formula": "CdSe", "space_group": "F-43m", "property": "barrier to an ion's migration", "of": {"ion": "Cd", "charge": 2, "mechanism": "vacancy", "path": "the easiest"}, "method": {"name": "r²SCAN+rVV10 in a supercell, on paths from nudged elastic bands in the learned potential PET-MAD", "program": "The DFT code, with UPET 0.3.1 and ASE 3.30 for the paths", "known_error": "For doubly charged ions in crystals without moments we have compared only four barriers with measurements, which plain r²SCAN missed by 0.1 to 0.3 eV, three of them too low."}, "notes": ["The barrier is the least energy, above the lowest form of one isolated vacancy, at which the hops that were found join into an endless path. The energy to make the vacancy, its binding to other defects, and zero-point motion are left out.", "The supercell has 54 atoms and repeats every 12.9 Å, with the crystal's lattice held. The vacancy is made by removing Cd²⁺, against a uniform background charge, so no polaron goes with it.", "The potential's own values and the size corrections come from structures that the learned potential PET-MAD relaxed and DFT didn't. The potential was trained on r²SCAN, and has no notion of charge.", "Each energy has its own size correction, for the strain between the defect and its periodic copies, which the potential finds in a cell of 324 atoms. By a sum over point charges, the charge's interaction with its copies makes the barrier too high by about 0.7 eV divided by the static permittivity, which wasn't calculated.", "Fixed settings of the search for hops, unless a run says otherwise: BFGS relaxes the defect's forms to 0.015 eV/Å or for 150 steps, whichever comes first. A band starts with 5 to 9 images between its ends, and has springs of 1 eV/Å² and the improved tangent. FIRE moves it to 0.3 eV/Å or for 25 steps, and then, with its top image climbing and looser limits for the others, to 0.04 eV/Å or for 80 steps. A band that passes a resting place is split there. A top image that hasn't settled is then moved on its own, by BFGS. A hop is given up if its ends relax to other places, if over 0.12 eV/Å is left on its top image, or if an atom jumps over 2.2 Å between images. In a larger cell BFGS relaxes each form and saddle to 0.01 eV/Å or for 110 steps, with a saddle kept from moving along its band. Any band still running 120 minutes into the search is stopped, and so is any relaxation at 180 minutes.", "Fixed settings of DFT's correction of a hop: it takes up to 10 quasi-Newton steps, which start from the potential's force constants and move no atom over 0.2 Å. They end once the next is predicted to change the energy by under 0.02 eV, or 0.06 after the last that is allowed, and that change is added. A saddle whose first forces reach 0.15 eV/Å (rms) is also tested by a step off it, if any step is left."], "caution": "Some of these results are doubtful; see the notes after them.", "structure": {"cell": {"a": 6.101}, "sites": [["Cd", "4a", 0, 0, 0], ["Se", "4c", 0.25, 0.25, 0.25]], "relaxed_in": "r²SCAN+rVV10", "starting_structure": "a calculated one from the Materials Project"}, "values": {"barrier_eV": 0.86, "path_crosses_the_crystal": "in all three directions", "hops_calculated_in_DFT": [{"between": "two Cd sites", "length_Å": 4.31, "direction": "along ⟨110⟩", "saddle_above_the_lowest_form_eV": 0.86}], "neighbours_of_the_moving_ion": {"at_the_limiting_saddle": "3 Se at 2.55 to 2.82 Å, 2 more Se at 3.02 Å and 2 Cd at 3.51 Å", "nearest_other_atom_there": "Se at 4.04 Å", "nearest_Se_there_had_they_not_moved": "2.15 to 3.04 Å", "nearest_Se_when_it_is_on_its_lattice_site": "4 at 2.64 Å"}, "size_correction_in_the_barrier_eV": 0.0, "by_the_learned_potential_alone": {"barrier_eV": 0.89, "energies_along_the_limiting_hop_without_size_correction_eV": [0.0, 0.12, 0.4, 0.75, 0.89, 0.72, 0.4, 0.12, 0.0], "limiting_hop_bows_by_Å": 0.7}}, "ground_state": {"method": "r²SCAN+rVV10", "program": "dft", "energy_above_hull_meV_per_atom": 0, "magnetic_order": "none"}, "notes_on_the_results": {"notes": ["On the potential's vacancy and saddle, r²SCAN+rVV10 found forces of 0.07 eV/Å (rms). Relaxing them in r²SCAN+rVV10 moved atoms by up to 0.06 Å. That took 1 step for the vacancy and 1 step for the saddle.", "In the supercell the potential has 0.89 eV for the saddle that limits its own easiest path, and on the same structures, with no atom moved, a second potential, PET-OMat, has 0.83 eV.", "The search follows a limited number of forms and hops, and can miss a lower path. Of 2 candidate hops, 1 was followed to a saddle.", "The remaining notes are on the crystal's structure and ground state.", "At its size, the gap in r²SCAN+rVV10 is typically 20 to 40% too narrow, by our tests, and can be under half the real one."]}, "run_times": {"this_property": ["The learned potential PET-MAD, relaxations and nudged elastic bands for a vacancy's hops (53 atoms, at least 1 path, minima and saddles relaxed again with 323 atoms): 67 s on 16 vCPUs (Intel Xeon).", "The learned potential PET-MAD, finite-difference Hessian to precondition DFT's steps, 2 runs (53 atoms): 44 to 47 s each on 4 vCPUs (AMD EPYC).", "r²SCAN+rVV10 single point, 4 runs (53 atoms, 1 k-point, charged cell): 35 to 40 s each on 4 vCPUs (AMD EPYC), summing to 2.5 min.", "Together these used 34 vCPU-minutes."]}}